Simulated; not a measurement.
{"formula": "InOF", "space_group": "Pbcm", "property": "electric field gradients and quadrupole couplings", "method": {"name": "r²SCAN", "program": "dft", "known_error": "In our tests on 74 crystals, 83 quadrupole couplings of various elements lay typically 10% from the measured ones, and within 25% four times in five, though small ones can be far off."}, "notes": ["The gradients are for atoms at rest. Vzz is the tensor's principal value of largest size. A coupling is the size of eQVzz/h, for the isotope's tabulated quadrupole moment Q (Stone, IAEA, INDC(NDS)-0833, 2021).", "Spin–orbit coupling is left out, which can move the gradients at and beside In. In our tests it moved some heavy elements' by next to nothing, and Bi's in Bi₂Se₃ by over half.", "The remaining notes are on the crystal's structure and ground state.", "The gap of an oxide of Zn, Cd, In or tetravalent Sn in r²SCAN is often half the real one."], "caution": "Some of these results are doubtful; see the notes after them.", "structure": {"cell": {"a": 5.034, "b": 5.412, "c": 5.533}, "sites": [["In", "4d", 0.1862, 0.0223, 0.25], ["O", "4c", 0.9648, 0.25, 0], ["F", "4d", 0.433, 0.364, 0.25]], "relaxed_in": "r²SCAN", "starting_structure": "a calculated one from the Alexandria database"}, "values": {"sites": {"In": {"Vzz_1e21_V_per_m2": 8.7, "asymmetry": 0.81, "Vzz_axis": "at 41° to its shortest bond (to F)", "isotope": "115In", "quadrupole_coupling_size_MHz": 162, "highest_NQR_line_MHz": 25.6}, "O": {"Vzz_1e21_V_per_m2": -1.54, "asymmetry": 0.91, "isotope": "17O", "quadrupole_coupling_size_MHz": 0.953, "highest_NQR_line_MHz": 0.256}, "F": {"Vzz_1e21_V_per_m2": 10.1, "asymmetry": 0.02}}}, "ground_state": {"method": "r²SCAN", "program": "dft", "energy_above_hull_meV_per_atom": 37, "magnetic_order": "none"}, "notes_on_the_results": {"notes": ["By Löwdin's projections, In's p orbital along the axis of Vzz holds 0.33 electrons, and the two across it 0.37 each on average. These counts move charge from anions to cations, so they compare only between sites with like neighbours, and to about 0.03 electron. In our tests an imbalance of under 0.2 electron followed the gradient poorly.", "Where the asymmetry is near 1, Vzz's sign and axis say little.", "The remaining notes are on the crystal's structure and ground state.", "The crystal lies 37 meV per atom above another structure of this formula, one from the Materials Project in space group Fddd."]}, "run_times": {"this_property": ["r²SCAN single point with electric field gradients (12 atoms, 250 k-points): 13 s on 4 vCPUs (Intel Xeon).", "r²SCAN single point (12 atoms, 250 k-points): 18 s on 4 vCPUs (Intel Xeon).", "Together these used 2.1 vCPU-minutes."]}}